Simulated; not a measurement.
{"formula": "Ba2TeSe2", "space_group": "I4/mmm", "property": "point defect", "of": {"defect": "Br on Se's site"}, "method": {"name": "HSE06 supercell at one k-point, with the atoms held where r²SCAN+rVV10 left them after a search in PBEsol, and corrected for its size", "program": "VASP 6.6.1, with our DFT code for the band gap and the permittivities, and pydefect 0.10.1 for the correction"}, "notes": ["Charges from +1 to −1 were calculated, in a supercell of 50 atoms whose images lie 11.0 Å apart. There, at one mean-value k-point, away from Γ, VASP relaxed eleven defect structures with PBEsol, and then, with r²SCAN+rVV10, the best at each charge that the defect held. A relaxation stops, often at its first step in the second functional, once it is predicted to gain under 4 meV more in the first or 8 meV in the second, and that gain is counted. One that runs out of steps may have up to 50 meV left. The size correction (after Kumagai and Oba) uses a static permittivity of 12 to 27 by axis.", "Only the nearest neighbours are listed, so longer bonds may be left out.", "The remaining notes are on the crystal's structure and ground state.", "The gap in r²SCAN+rVV10 is typically 20 to 30% too narrow, by our tests."], "values": {"host_band_gap_eV": 1.97, "stable_charges": [1, -1], "further_charges_may_be_stable": true, "transition_levels": [{"charges": "+1/-1", "above_valence_band_eV": 1.31, "below_conduction_band_eV": 0.66}]}, "structure": {"cell": {"a": 4.527, "c": 16.624}, "sites": [["Ba", "4e", 0, 0, 0.3676], ["Te", "2a", 0, 0, 0], ["Se", "4e", 0, 0, 0.1709]], "relaxed_in": "r²SCAN+rVV10", "starting_structure": "a calculated one from the Alexandria database"}, "ground_state": {"method": "r²SCAN+rVV10", "program": "our DFT code", "energy_above_hull_meV_per_atom": 30, "magnetic_order": "none"}, "notes_on_the_results": {"notes": ["VASP then ran HSE06 on four of the defect's structures and on the perfect cell, with the atoms held. Those are the states that were stable in r²SCAN or might become so, and the hybrid hasn't tested any other charge. The valence-band top is the perfect cell's highest level, moved by r²SCAN's step from its k-point to the true top, and the gap of 2.0 eV is HSE06's by our DFT code. These values leave out spin–orbit coupling, which narrows the ground state's gap by 0.09 eV.", "As the Fermi level rises through the gap, the defect's charge goes from +1 to −1. (+1/−1) lies 1.31 eV above the valence-band top and 0.66 eV below the conduction-band bottom. It takes more than one electron at once, but there the charge 0 lies 0.05 eV higher, so near that a negative U isn't shown.", "Counting from the valence-band top, the study from r²SCAN+rVV10's energies, in the same gap, has (+1/0) at 0.95 eV; (0/−1) unsettled at 1.57 eV. That study's energy at a charge of 0 isn't plain r²SCAN's, whose self-interaction tends to spread a carrier. The trapped electron's energy is taken from its orbital, as calculated in the same structure without that carrier.", "At a charge of +1, it has 1 Te at 3.15 Å and 5 Ba at 3.31 to 3.38 Å, where Se had 1 Te at 2.84 Å and 5 Ba at 3.27 Å. At a charge of −1, it has 5 Ba at 3.01 to 3.41 Å and 1 Te at 3.39 Å, where Se had 1 Te at 2.84 Å and 5 Ba at 3.27 Å, and lies 0.7 Å off the site.", "With self-interaction taken out, the study in r²SCAN traps an electron 1.02 eV from the conduction-band bottom, at a charge of 0. Methods can differ by half an eV or more on such a carrier, even on one structure."], "on_the_method": {"known_error": "Twenty donors' levels were 0.13 eV from measured ones on average, but the eight deeper than 0.1 eV were 0.3 off and the worst 1.2."}}, "run_times": {"this_property": ["Our DFT code, r²SCAN single point, 2 runs (5 atoms): 6 s (75 k-points) and 6 s (243 k-points) on 4 vCPUs (AMD EPYC).", "Our DFT code, r²SCAN single point with band energies, 3 runs (5 atoms, 75 k-points): from 7 s (bands at 16 k-points) to 11 s (bands at 56 k-points) on 4 vCPUs (AMD EPYC), summing to 25 s.", "Our DFT code, HSE06 single point with band energies (5 atoms, 75 k-points, bands at 5 k-points): 60 s on 16 vCPUs (Intel Xeon).", "Our DFT code, r²SCAN single point with band energies (5 atoms, 147 k-points, bands at 4 k-points): 6 s on 4 vCPUs (Intel Xeon).", "Our DFT code, r²SCAN DFPT Γ-point phonons, permittivity and Born charges with their ground state (5 atoms, 100 k-points, 600-point k-mesh for the density and further k-points of its own for the field's response): 98 s on 4 vCPUs (Intel Xeon).", "pydefect, finite-size charge corrections, 31 runs: 2 to 6 s each on 4 vCPUs (AMD EPYC), summing to 1.7 min.", "Its runs, timed or not, include those on the perfect crystal, and the semilocal search for the defect's structures."]}}